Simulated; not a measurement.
{"step": "TaNBr2* → TaNBr* + Br*", "face": "ε-TaN(10-11)", "about": "Part of a network of reactions for the thermal atomic layer deposition of TaN on itself. The slab was cut from the crystal at rev-vdW-DF2's lattice (a = 5.210, c = 2.913 Å), and is 9.2 Å thick, with its lowest 58% of atoms held and N outermost. In rev-vdW-DF2 it had the lowest surface energy of 12 endings with the film's own formula, of 4 low-index faces that aren't polar, each in its smallest cell. In rev-vdW-DF2's tests of this slab with Cl, CO and an adatom, a finer k-mesh than the energies' moved an energy of adsorption by up to 0.02 eV (0.7%), a wider cell (where the site was the same) by 0.006 eV (0.3%), and more held layers by 0.03 eV (1.1%), where the percentages are of those energies' mean size. Vibrations are taken on a rigid slab, so by the reduced mass the stretch of a bond to one of its N, other than H's, can be a quarter or more too low. The film is taken to be this form of the crystal, though it may grow in another, or be amorphous.", "method": "Plane-wave PAW DFT in our DFT code. rev-vdW-DF2 made the structures and vibrations, from starts that learned potentials proposed, and r²SCAN+rVV10, optB88-vdW and RPBE are single points on those structures. optB88-vdW is close kin to rev-vdW-DF2, so their agreement shows little, and RPBE has no dispersion, so it binds large fragments too weakly. A star marks what is adsorbed. Each fragment is alone in its cell on a clean face, where a film that grows is crowded and rough. Energies are electronic, with no zero-point energy unless they say so. The slab is Ta48N48, with its lowest 56 atoms held, in a cell of 1.12 nm² by 27.5 Å, with a dipole correction. Its k-mesh is 2×2 shifted for structures and 3×3 shifted for energies, which are extrapolated from a Gaussian smearing of 0.2 eV. Each energy had a search for lower electronic states. rev-vdW-DF2's also tested for a magnet, and the other methods have spin only where it found one. Wavenumbers are with the slab held still, so by the reduced mass the stretch of a bond to one of its atoms is too low, by up to about half where that atom is much the lighter. Reactants and products are each at their lowest found, and apart, from runs that aren't among those timed here. Atoms count as bonded within 1.22 times the sum of their covalent radii plus 0.1 Å, and hollows of different stacking aren't told apart.", "search": "The learned potential PET-MAD began 18 scans and 40 guesses with the bonds half made, and refined the lowest, which it also tried at 24 other places. Another learned potential climbed from 32 copies of the lowest tops. DFT tried 4 of the lowest paths, and a lower one may exist. Moves between sites and conformers are taken to be faster than the step. One calculator jumped between all these structures, which is the likely cause of any warning on its trajectory's energy.", "known_errors": ["Against 15 barriers of small molecules on Ru, Rh, Ir and NiAl, derived from measurements (three are those of functionals that match molecular beams, one of them RPBE), the mean absolute error was 0.41 eV (46% of the mean size) in rev-vdW-DF2, 0.50 (55%) in r²SCAN+rVV10, 0.35 (39%) in optB88-vdW and 0.16 (18%) in RPBE. On average rev-vdW-DF2 put the 7 from the gas 0.56 eV (77%) too low, the 5 splittings on the surface 0.29 eV (31%) too low and the 3 recombinations 0.28 eV (22%) too high. In rev-vdW-DF2, 29 differences between them of over 0.2 eV (0.87 on average) were 58% off, and 86% had the right sign. So rev-vdW-DF2 missed our pass mark (0.2 eV and 25%, with differences under 50% off and 85% right in sign). RPBE met it. Trends between faces are barely tested. No measured case had a halogen, a precursor or a large ligand, or was on Mo or a silicide.", "In all 26 whole reactions that were checked against tabulated enthalpies (of metal halides, carbonyls and RuO₄), all four methods put the way from the gaseous precursor to the film too far uphill, by a mean 1.6 to 1.9 eV a molecule (47% to 57% of the mean size). Their spread doesn't show this error, and how it's shared among the steps is unknown.", "A random 162 steps were searched again on PET-MAD alone, about three times as hard and from another seed. In rev-vdW-DF2 its top was over 0.1 eV lower (about 14% of a typical barrier) in 24, and that much higher in 11. Only 10 of the lower ones were converged saddles that lead to the products, and those were at most 0.5 eV lower.", "As a test of the program alone, VASP made r²SCAN+rVV10 single points on the same structures for 1099 steps of smaller fragments without spin. Its barriers differed from our DFT code's by a mean 0.004 eV (0.6% of their mean size), and by at most 0.03."], "outcome": "The top is a saddle that was converged on DFT's forces, with a negative curvature along its mode. DFT relaxations from its two sides gave the structures before and after it. Those could stop at 0.05 eV/Å, so either may be a shelf and no true minimum.", "top_above_the_reactants_eV": {"rev-vdW-DF2": 0.3, "r²SCAN+rVV10": 0.33, "optB88-vdW": 0.38, "RPBE": 0.38, "range": "0.08 eV, 23% of their mean size (0.08 eV without RPBE)"}, "reaction_energy_eV": {"rev-vdW-DF2": -0.16, "r²SCAN+rVV10": -0.12, "optB88-vdW": -0.1, "RPBE": -0.14, "range": "0.06 eV, 46% of their mean size (0.06 eV without RPBE)", "signs": "agree"}, "rates": {"about": "By transition-state theory, at kT/h over the highest in free energy of the top and the two sides, with no tunnelling, diffusion or count of equivalent paths. Where two fragments meet, a constant is per site, and is to be multiplied by both coverages. The adsorbate's atoms vibrate harmonically on a rigid slab, with imaginary modes and those under 50 cm⁻¹ raised to that, which understates the entropy of what is loosely bound.", "°C": [200, 300, 400], "forward": {"rev-vdW-DF2_zero_point_change_to_the_top_eV": -0.01, "rev-vdW-DF2_prefactor_over_the_top_at_300_°C_per_s": "1.8e+12", "log10_rate_constant_per_s": {"rev-vdW-DF2": [9.1, 9.6, 10.0], "r²SCAN+rVV10": [8.8, 9.4, 9.8], "optB88-vdW": [8.3, 9.0, 9.5], "RPBE": [8.3, 9.0, 9.5], "range": [0.8, 0.6, 0.5], "range_without_RPBE": [0.8, 0.6, 0.5]}}, "backward": {"rev-vdW-DF2_zero_point_change_to_the_top_eV": 0.0, "rev-vdW-DF2_prefactor_over_the_top_at_300_°C_per_s": "1.7e+12", "log10_rate_constant_per_s": {"rev-vdW-DF2": [7.4, 8.2, 8.8], "r²SCAN+rVV10": [7.4, 8.3, 8.9], "optB88-vdW": [7.2, 8.1, 8.7], "RPBE": [6.7, 7.7, 8.3], "range": [0.7, 0.6, 0.6], "range_without_RPBE": [0.2, 0.2, 0.2]}}}, "in_rev-vdW-DF2": {"apart": {"TaNBr2*": "Ta to 1 N and 4 Ta; Br to 1 Ta; N to 2 Ta", "TaNBr*": "Ta to 2 N and 4 Ta; N to 2 Ta", "Br*": "Br to 2 Ta"}, "along_the_path": {"before": {"eV_against_the_top_on_the_structures_mesh": -0.03, "parting_Ta1–Br2_Å": 2.74, "bonded": "Ta to 2 N and 4 Ta; Br to 1 Ta; N to 2 Ta"}, "top": {"eV_against_the_top_on_the_structures_mesh": 0.0, "parting_Ta1–Br2_Å": 3.12, "bonded": "Ta to 2 N and 4 Ta; Br to 1 Ta; N to 2 Ta"}, "after": {"eV_against_the_top_on_the_structures_mesh": -0.47, "parting_Ta1–Br2_Å": 4.36, "bonded": "Ta to 2 N and 4 Ta; Br to 2 Ta; N to 2 Ta"}}, "at_the_top": {"bonds_to_the_slab_Å": {"Ta1–N(s)": [1.97, 2.11], "Ta1–Ta(s)": [2.88, 3.0, 3.01, 3.5], "Br2–Ta(s)": [2.7], "N4–Ta(s)": [2.14, 2.21]}, "own_bonds_Å": {"Ta1–Br2": 3.12, "Ta1–Br3": 2.48, "Ta1–N4": 1.89}, "bader_charge_e": -0.48, "bader_charges_e": {"Ta1": 2.05, "Br2": -0.59, "Br3": -0.56, "N4": -1.38}, "work_function_eV": {"clean": 4.28, "with_it": 4.75}, "d_band_centre_of_the_bonded_atoms_when_clean_eV": 0.95, "largest_move_of_a_slab_atom_Å": 0.2, "wavenumbers_cm-1": "40i 34 52 61 110 138 144 175 259 344 469 672", "structure_Å": "Ta1 0.00 0.00 1.07; Br2 1.52 2.68 1.52; Br3 -0.65 0.24 3.45; N4 1.47 -1.16 0.77; Ta(s) -1.64 0.33 -1.27; Ta(s) 0.24 2.92 -0.85; Ta(s) 0.40 -2.34 -0.76; N(s) 0.44 0.87 -0.80; Ta(s) 2.57 0.18 -0.49; N(s) -1.22 -1.25 0.17"}}, "run_times": ["a search for a fragment's poses with the learned potential PET-MAD (100 atoms): 912 s on 16 vCPUs (Intel Xeon).", "a search for a step's saddles with the learned potential PET-MAD (100 atoms): 820 s on 16 vCPUs (Intel Xeon).", "rev-vdW-DF2 search for a saddle and its ends in our DFT code, with the learned potential PET-MAD choosing the steps, 2 runs (100 atoms): 513 to 2,543 s each on 16 vCPUs (AMD EPYC).", "rev-vdW-DF2 relaxation of a slab in our DFT code (96 atoms): 72 s on 16 vCPUs (AMD EPYC).", "rev-vdW-DF2 single point on a slab in our DFT code, with a search for lower electronic states, 3 runs (96 to 100 atoms): 88 to 674 s each on 16 vCPUs (AMD EPYC, Intel Xeon).", "r²SCAN+rVV10 single point on a slab in our DFT code, with a search for lower electronic states, 2 runs (96 to 100 atoms): 275 to 280 s each on 16 vCPUs (AMD EPYC).", "optB88-vdW single point on a slab in our DFT code, with a search for lower electronic states, 2 runs (96 to 100 atoms): 127 to 192 s each on 16 vCPUs (Intel Xeon).", "RPBE single point on a slab in our DFT code, with a search for lower electronic states, 2 runs (96 to 100 atoms): 96 to 103 s each on 16 vCPUs (AMD EPYC, Intel Xeon).", "searches for saddles and their ends with a learned potential, and not DFT (100 atoms): 32 s on one shared H100.", "rev-vdW-DF2 force constants of an adsorbate by finite differences in our DFT code (100 atoms): 704 s on 16 vCPUs (AMD EPYC)."]}